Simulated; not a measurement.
{"film": "amorphous La₂Si₂O₇", "guest": "Ga", "charge": "+3", "method": "Plane-wave PAW DFT in our DFT code, at Γ, in fixed periodic cells with one added atom of the guest. Many starts were proposed by a learned potential, and r²SCAN found every structure here, with a cutoff of 330 eV, coarse grids and a held total spin. Energies are single points at those structures, with a free spin and the program's search for lower electronic states, in r²SCAN, r²SCAN+rVV10 and PBEsol at 570 eV, and in HSE06 and DD-PBE0 at 510 eV. (The cutoffs are smooth, and the program's warnings quote their upper ends, 10% higher.) Another method may prefer another site, spin or path than r²SCAN's. DD-PBE0 is PBE0 with 1/ε∞ of exact exchange, here 0.31. A full shell with a wide gap was tested for a magnetic state only in r²SCAN. There is no spin–orbit coupling, and no thermal or zero-point term. A cell's highest filled and lowest empty Kohn–Sham levels are given where they lie at the guest, shifted for its images, which can put them outside the gap.", "cells": "The film is modelled by 6 periodic cells, with no surface, which were chosen from 8 for a low energy, a wide gap and few dangling bonds. First the learned potential PET-MAD-S 1.6 quenched them from the melt at a median rate of about 70 K/ps, with springs to keep hot anions from pairing. r²SCAN, in an earlier build of our DFT code, then aged each by keeping whichever of over 100 local disturbances lowered it, and r²SCAN+rVV10 relaxed it to zero stress. This record uses 2 of them.", "check_against_measurements": "This film and charge haven't been checked. In the method's main check, which it missed, singly charged ions' barriers in SiO₂ and As₂Se₃ were about a quarter too low. Six looser comparisons were from 56% too low to 31% too high, and four disputed or doubtful measurements were missed by factors of 2 to 9.", "known_errors": "Cells' barriers scatter by a median 21% of their mean. A missed chain leaves a barrier too high, and a missed site too low. Searched twice as hard from another seed, 11 barriers under 2.8 eV moved by a mean of 7% (37% at worst). Higher ones are usually too high: 11 moved by a mean of 12% (39% at worst), mostly downwards. The RPA, at r²SCAN's structures, differed from 113 full shells' barriers by a mean of 4%, and VASP's r²SCAN from 14 barriers by 1%. In cells four times as large, 9 barriers at charge +1 moved by a mean of 1.4%, and 3 other saddles weren't found again. Real films have rarer and deeper traps, and other defects, than a few small cells do.", "film_alone": {"atoms_in_a_cell": {"La": 20, "O": 70, "Si": 20}, "density_g_per_cm3": 4.71, "r²SCAN_permittivity_at_Γ_as_a_median_of_three_cells": {"static": 13.55, "optical": 3.24}, "gap_at_Γ_eV": {"r²SCAN": 4.78, "r²SCAN+rVV10": 4.72, "PBEsol": 4.19, "HSE06": 6.01, "DD-PBE0": 7.32}}, "definitions": "A cell's barrier is the highest top on the lowest chain of hops found that takes the guest from its lowest site to a site at least 10 Å away, and counts from the lowest site. The search, in r²SCAN, pulled the guest from the low sites in many directions, ran elastic bands between some of them, converged the saddles that mattered, and relaxed to both sides of each. The other methods were run only at the first site and r²SCAN's one or two highest tops, so they can miss their own highest. It's that atom's own barrier, with no field and no other defect. The charge is the whole cell's, and the barrier has no correction for its images. The film's strain energy is that of its atoms as they stand, with the guest taken away, over the untouched film. Its lasting change compares the last site with the first, each emptied and relaxed. Two of the film's atoms count as bonded up to 0.33 Å over their covalent radii's sum, unless both are Si, Ge, B or P and they share two or more N, O or C neighbours. A bond is listed as broken or made only if their distance also changes by over 0.5 Å, and a metal's contacts with metals, Si or Ge aren't listed.", "this_charge's_mean_energy_over_the_stablest_at_mid-gap_eV": {"r²SCAN": 0.0, "HSE06": 0.0}, "mean_barrier_eV": {"r²SCAN": 3.3, "r²SCAN+rVV10": 3.3, "PBEsol": 3.03, "HSE06": 3.31, "DD-PBE0": 3.33}, "methods_spread_percent_of_r²SCAN's": 9, "methods_agree_on_the_cells'_order": true, "rates": {"about": "log₁₀ of the rate a second of such a move, from each method's mean barrier, with an assumed prefactor of 10¹³ a second, no field, and the film and the charge unchanged. An error of 0.2 eV is 1.5 powers of ten at 400 °C.", "100 °C": {"r²SCAN": -31.6, "r²SCAN+rVV10": -31.6, "PBEsol": -27.9, "HSE06": -31.7, "DD-PBE0": -32.0, "r²SCAN's_slowest_and_fastest_cells": [-36.5, -26.7]}, "400 °C": {"r²SCAN": -11.7, "r²SCAN+rVV10": -11.7, "PBEsol": -9.7, "HSE06": -11.8, "DD-PBE0": -11.9, "r²SCAN's_slowest_and_fastest_cells": [-14.4, -9.0]}}, "by_cell": {"cell 1": {"search": "9 paths that a learned potential proposed, 630 pulls (52 of them drawing together atoms of the film that had lost a bond) and 18 bands met 446 sites and 94 converged saddles, in 38,977 force calls, of which the last 8,087 gained little or nothing. It had gone on from a lower site that was found after it first ended.", "barrier_eV": {"r²SCAN": 3.67, "r²SCAN+rVV10": 3.67, "PBEsol": 3.21, "HSE06": 3.53, "DD-PBE0": 3.5}, "r²SCAN": {"lowest_site": {"film's_bonds_changed": {"broken": {"La–O": 43, "Si–O": 2}, "made": {"La–O": 42, "Si–O": 2}}, "neighbours_Å": "O 1.82, O 1.97, O 2.00, O 2.03, O 2.04", "guest's_Bader_charge_e": 1.98, "cell's_moment_μB": 0, "highest_filled_level": {"over_the_film's_valence_edge_eV": -0.24, "share_on_the_guest": 0.01}, "film's_strain_energy_eV": 6.1, "atoms_within_3.6_Å_of_the_guest_xyz": "O 0.17 0.96 -1.54; O 0.10 -0.77 1.81; O 1.96 -0.41 0.09; O -0.61 -1.76 -0.81; O -1.56 1.04 0.81; Si -3.07 0.47 0.63; Si 0.11 -3.19 -0.47; Si 0.15 0.05 3.26; Si 3.23 0.62 0.30; La -0.52 -0.46 -3.30; O -3.16 -1.16 0.68; O 0.45 1.61 3.00; O 2.75 2.21 0.36; O 0.22 -3.39 1.13"}, "highest_top": {"distance_from_the_lowest_site_Å": 8.6, "film's_bonds_changed_since_then": {"broken": {"La–O": 26, "Si–O": 1}, "made": {"La–O": 25, "Si–O": 1}}, "neighbours_Å": "O 1.77, O 1.77, O 1.82", "guest's_Bader_charge_e": 1.84, "cell's_moment_μB": 0, "film's_strain_energy_eV": 8.53, "atoms_within_3.6_Å_of_the_guest_xyz": "O -0.08 1.74 -0.29; O 0.70 -1.17 -1.13; O -0.80 -0.21 1.62; Si 0.31 0.63 2.52; O 1.82 0.52 2.03; La 1.55 2.07 -1.87; O -1.77 0.71 -2.67; La -0.40 -3.32 -0.58; O -0.21 2.19 2.69; O 0.77 -2.24 2.58; O -1.94 -2.25 -2.00"}, "hops": [{"top_eV": 1.18, "top_is": "the highest point of a pull or a band, as no saddle converged", "neighbours_at_the_top_Å": "O 1.79, O 1.87, O 1.91, O 1.93", "next_site_eV": 0.24, "neighbours_there_Å": "O 1.83, O 1.92, O 1.98, O 2.02, O 2.09", "guest_moves_Å": 0.2, "film's_largest_move_Å": 1.0}, {"top_eV": 2.77, "neighbours_at_the_top_Å": "O 1.71, O 1.79, O 2.05", "next_site_eV": 1.17, "neighbours_there_Å": "O 1.77, O 1.86, O 1.91, O 2.03", "guest_moves_Å": 2.4, "film's_largest_move_Å": 1.8, "lesser_sites_passed": 2}, {"top_eV": 3.3, "neighbours_at_the_top_Å": "O 1.79, O 1.89, O 1.99, O 2.07, O 2.35", "next_site_eV": 2.19, "neighbours_there_Å": "O 1.79, O 1.88, O 1.97, O 2.04, O 2.17", "guest_moves_Å": 2.6, "film's_largest_move_Å": 4.7, "lesser_sites_passed": 3}, {"top_eV": 3.06, "neighbours_at_the_top_Å": "O 1.73, O 1.79, O 1.90, O 2.38", "next_site_eV": 1.86, "neighbours_there_Å": "O 1.78, O 1.83, O 1.86, O 1.92", "guest_moves_Å": 3.4, "film's_largest_move_Å": 3.1, "lesser_sites_passed": 3}, {"top_eV": 2.84, "neighbours_at_the_top_Å": "O 1.84, O 1.90, O 1.90, O 1.94, O 2.20", "next_site_eV": 2.03, "neighbours_there_Å": "O 1.85, O 1.92, O 1.93, O 1.93, O 2.10", "guest_moves_Å": 1.0, "film's_largest_move_Å": 2.8, "lesser_sites_passed": 3}, {"top_eV": 3.67, "neighbours_at_the_top_Å": "O 1.77, O 1.77, O 1.82", "next_site_eV": 2.1, "neighbours_there_Å": "O 1.79, O 1.80, O 1.97, O 1.97", "guest_moves_Å": 6.0, "film's_largest_move_Å": 3.3, "lesser_sites_passed": 9}], "film's_bonds_changed_at_the_end": {"broken": {"La–O": 27, "Si–O": 1}, "made": {"La–O": 23, "Si–O": 1}}, "lasting_change_in_the_film_eV": 3.19}}, "cell 2": {"search": "19 paths that a learned potential proposed, 895 pulls (5 of them drawing together atoms of the film that had lost a bond) and 20 bands met 403 sites and 138 converged saddles, in 40,497 force calls, of which the last 7,463 gained little or nothing. It had gone on from a lower site that was found after it first ended.", "barrier_eV": {"r²SCAN": 2.94, "r²SCAN+rVV10": 2.93, "PBEsol": 2.85, "HSE06": 3.1, "DD-PBE0": 3.15}, "r²SCAN": {"lowest_site": {"film's_bonds_changed": {"broken": {"La–O": 7, "Si–O": 1}, "made": {"La–O": 6, "Si–O": 1}}, "neighbours_Å": "O 1.80, O 1.81, O 1.85, O 1.91", "guest's_Bader_charge_e": 1.95, "cell's_moment_μB": 0, "film's_strain_energy_eV": 5.49, "atoms_within_3.6_Å_of_the_guest_xyz": "O 0.22 -1.72 0.48; O 0.04 0.35 -1.77; O 0.77 0.92 1.41; O -1.79 0.40 0.55; O -0.48 2.74 -0.72; Si 0.87 -2.42 1.84; Si -2.89 -0.73 1.17; Si 2.27 1.49 1.73; La -2.41 1.53 -1.58; La 1.82 2.23 -1.63; La -1.24 1.45 2.79; O 3.05 1.43 0.33; O -2.74 -2.10 0.31; O 0.35 -1.56 3.18; O 0.50 -2.84 -2.12"}, "highest_top": {"distance_from_the_lowest_site_Å": 4.2, "film's_bonds_changed_since_then": {"broken": {"La–O": 15, "Si–O": 1}, "made": {"La–O": 16, "Si–O": 1}}, "neighbours_Å": "O 1.77, O 1.82, O 1.86, O 1.89", "guest's_Bader_charge_e": 1.92, "cell's_moment_μB": 0, "film's_strain_energy_eV": 7.34, "atoms_within_3.6_Å_of_the_guest_xyz": "O -1.17 -0.74 1.10; O -0.89 0.26 -1.56; O 1.64 -0.63 -0.61; O 0.60 1.55 0.90; O -1.98 1.81 0.50; Si -0.80 2.27 1.42; O 0.46 -2.93 -0.93; La 1.56 1.63 -2.17; La -3.13 -0.14 -0.02; Si 1.95 -2.29 -0.90; La 2.82 0.29 1.43; La -0.66 -2.90 1.14; O 1.38 -1.55 2.47; Si -1.19 0.07 -3.14"}, "hops": [{"top_eV": 2.54, "neighbours_at_the_top_Å": "O 1.78, O 1.86, O 1.87, O 1.90", "next_site_eV": 1.69, "neighbours_there_Å": "O 1.76, O 1.84, O 1.93, O 1.93", "guest_moves_Å": 1.9, "film's_largest_move_Å": 2.2, "lesser_sites_passed": 6}, {"top_eV": 2.24, "neighbours_at_the_top_Å": "O 1.72, O 1.78, O 1.88", "next_site_eV": 1.3, "neighbours_there_Å": "O 1.78, O 1.78, O 1.89, O 1.94", "guest_moves_Å": 1.7, "film's_largest_move_Å": 1.5}, {"top_eV": 2.69, "neighbours_at_the_top_Å": "O 1.78, O 1.88, O 1.95, O 1.95", "next_site_eV": 2.07, "neighbours_there_Å": "O 1.77, O 1.81, O 1.87, O 1.96", "guest_moves_Å": 1.4, "film's_largest_move_Å": 1.1}, {"top_eV": 2.94, "neighbours_at_the_top_Å": "O 1.77, O 1.82, O 1.86, O 1.89", "next_site_eV": 1.62, "neighbours_there_Å": "O 1.83, O 1.83, O 1.84, O 1.88", "guest_moves_Å": 4.0, "film's_largest_move_Å": 2.3, "lesser_sites_passed": 10}, {"top_eV": 2.76, "neighbours_at_the_top_Å": "O 1.83, O 1.84, O 1.85, O 2.04", "next_site_eV": 1.75, "neighbours_there_Å": "O 1.81, O 1.82, O 1.84, O 1.90", "guest_moves_Å": 2.9, "film's_largest_move_Å": 1.4, "lesser_sites_passed": 2}, {"top_eV": 2.49, "neighbours_at_the_top_Å": "O 1.82, O 1.83, O 1.93, O 2.16, O 2.24", "next_site_eV": 2.41, "neighbours_there_Å": "O 1.80, O 1.83, O 1.87, O 1.93", "guest_moves_Å": 1.5, "film's_largest_move_Å": 1.2, "lesser_sites_passed": 1}], "film's_bonds_changed_at_the_end": {"broken": {"La–O": 15, "Si–O": 1}, "made": {"La–O": 13, "Si–O": 1}}, "lasting_change_in_the_film_eV": -0.27}}}, "doubts": ["Some of these results are doubtful; see the notes after them."], "notes_on_the_results": {"doubts": ["In cell 1 the guest leaves the film damaged, so a lower way probably exists, which may be a collective one.", "In the single step over the highest top in cell 2, one of the film's atoms moves 1.6 Å, and the guest only 0.2 Å. That may be what frees the guest, or a lower chain may avoid it."]}, "run_times": ["further relaxations at one charge, in r²SCAN at the searches' cutoff, in our DFT code, 2 runs (111 atoms): 1,845 to 2,294 s each on 8 vCPUs (Intel Xeon).", "a stretch of the search for hops, in r²SCAN at the searches' cutoff, in our DFT code, 12 runs (111 atoms): 4 to 8,960 s each on 16 vCPUs (AMD EPYC, AMD EPYC 9755, Intel Xeon, Intel Xeon 6975P-C, Intel Xeon Platinum 8488C).", "searches for saddles and their ends with a learned potential, and not DFT, 8 runs (111 atoms): 305 to 879 s each on one shared H100.", "saddles from proposed paths, in r²SCAN at the searches' cutoff, in our DFT code, 2 runs (111 atoms): 1,513 to 6,689 s each on 8 vCPUs (AMD EPYC, AMD EPYC 9755).", "relaxations of the film with the guest taken out, in r²SCAN at the searches' cutoff, in our DFT code, 4 runs (110 atoms): 309 to 794 s each on 4 vCPUs (AMD EPYC 9755).", "single points in r²SCAN, with the search for lower states, in our DFT code, 10 runs (110 to 111 atoms): 165 to 457 s each on 8 vCPUs (AMD EPYC 9755).", "a stretch of the search for hops, in r²SCAN at the searches' cutoff, in our DFT code, 6 runs (111 atoms): 36 to 1,739 s each on one H100.", "saddles from proposed paths, in r²SCAN at the searches' cutoff, in our DFT code, 2 runs (111 atoms): 137 to 340 s each on one H100.", "bands that could complete a lower chain, in r²SCAN at the searches' cutoff, in our DFT code, 2 runs (111 atoms): 61 to 70 s each on one H100.", "single points in r²SCAN, then r²SCAN+rVV10, then PBEsol, with the search for lower states, in our DFT code, 5 runs (111 atoms): 115 to 129 s each on 8 vCPUs (AMD EPYC 9755).", "single points in HSE06, then DD-PBE0, with the search for lower states, in our DFT code, 5 runs (111 atoms): 16 to 18 s each on one H100."]}